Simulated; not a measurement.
{"formula": "Nb2Ni2Ru", "space_group": "P4/mbm", "property": "plasma frequency and Fermi velocity", "method": {"name": "r²SCAN", "program": "The DFT code and BoltzTraP2 26.3.1", "known_error": "In our tests on 28 metals, its plasma frequencies missed the measured ones by 13% in the median and were mostly too high, most of all in the magnets Fe and FeSn, at 1.7 and 2.6 times the measured."}, "notes": ["BoltzTraP2 interpolated the bands from 932 irreducible k-points. The sums over the Fermi surface are at 300 K, without spin–orbit coupling. The plasma frequency is Drude's, unscreened. All electrons are taken to have one mean free path λ, which isn't calculated. Correlations that make electrons heavier are left out."], "values": {"plasma_frequency_eV": 3.41, "rms_fermi_velocity_1e5_m_per_s": 3.24, "resistivity_times_mean_free_path_1e-16_ohm_m2": 14.9, "lowest_plasma_frequency_eV": 2.88, "highest_plasma_frequency_eV": 4.27, "resistivity_times_mean_free_path_along_best_axis_1e-16_ohm_m2": 10.5, "resistivity_times_mean_free_path_along_worst_axis_1e-16_ohm_m2": 18.8}, "structure": {"cell": {"a": 6.716, "c": 3.118}, "sites": [["Nb", "4g", 0.1809, 0.6809, 0], ["Ni", "4h", 0.3772, 0.8772, 0.5], ["Ru", "2b", 0, 0, 0.5]], "relaxed_in": "r²SCAN", "starting_structure": "a calculated one from the Alexandria database"}, "ground_state": {"method": "r²SCAN", "program": "dft", "energy_above_hull_meV_per_atom": 72, "magnetic_order": "none"}, "notes_on_the_results": {"notes": ["The plasma frequency is 2.88 eV in the ab plane and 4.27 along c, with a root mean square of 3.41. On their own k-mesh, these sums have 0.59 states per eV and atom at the Fermi level.", "The resistivity times λ is 18.8 × 10⁻¹⁶ Ω m² in the ab plane and 10.5 along c, with a harmonic mean of 14.9."]}, "run_times": {"this_property": ["r²SCAN single point with band energies (10 atoms, 350 k-points, bands at 66 k-points): 31 s on 4 vCPUs (Intel Xeon).", "r²SCAN single point with band energies, 6 runs (10 atoms, 350 k-points): from 6 s (bands at 378 k-points) to 21 s (bands at 932 k-points) on 16 vCPUs, summing to 83 s.", "BoltzTraP2, band interpolation and Boltzmann transport, 4 runs (10 atoms, 9 bands): from 5 s (66 irreducible k-points) to 13 s (932 irreducible k-points) on 4 vCPUs, summing to 36 s.", "Together these used 27 vCPU-minutes."]}}